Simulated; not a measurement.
{"formula": "RbI3", "space_group": "Pnma", "property": "orbital make-up of the electronic states", "method": {"name": "r²SCAN+rVV10, with Löwdin's projections of the states", "program": "our DFT code", "known_error": "In our tests on 61 crystals, our DFT code and VASP agreed within 0.05 eV on a centre and 1 point on a share nine times in ten, but another choice of orbitals often changes a share by 10 to 60% of itself, and typically moves a centre by 0.1 eV, or by 0.3 for an early metal's d and 0.7 for a metal's p."}, "notes": ["Our DFT code projects the states on free atoms' orbitals, made orthogonal by Löwdin's method, and our own script averages over energy, so counts and shares are approximate.", "A shell's centre is the mean energy of the middle 80% of its filled states, over all its element's atoms, and its marks are the means around their 10% and 90% points. Its count includes its share of the bonds, so a formally empty shell has one too.", "Energies are from the valence-band top, and states are counted down to −17 eV. A shell may have gaps between its marks, so its centre is a mean and needn't be a level. Weight in a distant band can pull a mark far out, and the centre too.", "The shares of the highest filled and the lowest empty state are means over any states that are degenerate with them. Those within 0.3 eV can differ, since a flatter band nearby can outweigh that state.", "The rest of the states lies in shells that aren't named, such as most elements' outer s, or in no orbital, as between the atoms. Most metals' empty p shells aren't projected on, so their neighbours' counts and shares take in part of that weight.", "These states are calculated without spin–orbit coupling, which would split I 5p and Rb 4p.", "The remaining notes are on the crystal's structure and ground state.", "The gap of a halide in r²SCAN+rVV10 is typically 25 to 35% too narrow, by our tests.", "With spin–orbit coupling a gap in r²SCAN+rVV10 is usually too narrow, so it needn't be nearer the real one than the gap without."], "structure": {"cell": {"a": 10.742, "b": 6.556, "c": 9.73}, "sites": [["Rb", "4c", 0.1695, 0.25, 0.0272], ["I", "4c", 0.1253, 0.25, 0.5443], ["I", "4c", 0.3428, 0.25, 0.3468], ["I", "4c", 0.4228, 0.25, 0.7625]], "relaxed_in": "r²SCAN+rVV10", "starting_structure": "a calculated one from the Materials Project"}, "values": {"filled_shells": {"Rb 4p": {"electrons_per_atom": 6.0, "centre_eV": -10.0, "lower_mark_eV": -10.1, "upper_mark_eV": -9.9}, "I 5p": {"electrons_per_atom": 5.2, "centre_eV": -1.43, "lower_mark_eV": -3.6, "upper_mark_eV": -0.3}}, "shares_within_0.3_eV_of_the_valence_band_top_percent": {"I 5p": 99, "the rest": 1}, "shares_within_0.3_eV_of_the_conduction_band_bottom_percent": {"I 5p": 94, "the rest": 6}, "shares_of_the_highest_filled_state_percent": {"I 5p": 99, "the rest": 1}, "shares_of_the_lowest_empty_state_percent": {"I 5p": 92, "the rest": 8}}, "ground_state": {"method": "r²SCAN+rVV10", "program": "our DFT code", "energy_above_hull_meV_per_atom": 0, "magnetic_order": "none"}, "notes_on_the_results": {"notes": ["The highest energy at which Rb 4p holds most of the states is −9.89 eV, and the next band begins 5.75 eV above that."]}, "run_times": {"this_property": ["Our DFT code, r²SCAN+rVV10 single point with density of states (16 atoms, 36 k-points, 324-point k-mesh for the density of states): 62 s on 16 vCPUs (AMD EPYC)."]}}